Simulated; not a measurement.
{"material": "amorphous SiO₂/largely crystalline HfO₂ with an oxide layer of 75% Pm and 25% Sn", "family": "dipole layers between amorphous silica and largely crystalline hafnia", "design": {"dopant": "Sn", "codopant": "Pm", "share": 75}, "added_cations_1e14_per_cm2": {"Pm": 5.44, "Sn": 1.81}, "method": "Learned potentials made this structure. NEP89 quenched the two films, and PET-MAD relaxed them, and then, with every mass set to 25 u, melted the middle of the stack at 5000 K, held it at 3200 K for 4.5 ps, cooled it to 1400 K in 9 ps and then to 100 K, and relaxed it. r²SCAN in our DFT code at 500 eV (PAW, Γ point, dipole correction) then relaxed it for up to 12 steps, towards 0.12 eV/Å. Atoms tagged 0 stayed where the potentials put them, and those tagged 2 moved as one body. The undoped stacks' and crystalline oxides' values were calculated beforehand in our DFT code, with the same PAW files. A threshold shift is the vacuum step of a blank, which is the same stack with a layer of HfO₂, less this stack's. The learned potential is poor for open 4f shells, so it melted La in place of Pm, and only the DFT relaxation tells the two apart. There Pm is trivalent, with its 4f electrons held in the core, so their levels are left out of the gap.", "check_against_measurements": "This method missed its check: for six elements, differences between mean shifts were 0.32 V off, where 0.25 was allowed and predicting no change gives 0.44. That supports a large change's direction, and not its size. The other quantities are unchecked. No measured shift was compared for Pm. No measured shift was compared for Sn.", "limits": "There is no silicon channel, gate metal or fixed charge, and the layer was put at the interface by hand. The potentials have no explicit long-range electrostatics. PET-MAD's energies favour large dipoles more than r²SCAN's do, so it probably exaggerates differences between layers. The slab's free faces can set its gap. The melt's height is fixed by an assumed volume for each oxide, which the added thickness mostly repeats.", "note": "This is one small glass. Its step scatters from glass to glass by 0.6 to 1.2 V, depending on the layer, so only the mean of many is a prediction. A state's shares are as our DFT code divides it among the atoms, and another division would give other shares.", "caution": "Some of these results are doubtful; see the notes after them.", "zero_of_the_shifts": "The blank only adds HfO₂ to HfO₂, which should shift nothing, yet its vacuum step lies 0.26 ± 0.05 V from that of the stack with no layer, for an unknown cause. So the zero of these shifts is unsure by about that much, and those from the blank were mostly more negative than the measured ones.", "threshold_shift_of_all_cells_V": {"mean": -0.425, "standard_error": 0.08, "cells": 123, "mean_from_the_stack_with_no_layer": -0.168}, "r2SCAN": {"vacuum_step_hafnia_less_silica_eV": -1.628, "slab_gap_eV": 0.388, "highest_filled_state_shares": {"O": 0.96, "Si": 0.01, "Hf": 0.0, "Pm": 0.0, "Sn": 0.03}, "lowest_empty_state_shares": {"O": 0.54, "Si": 0.01, "Hf": 0.04, "Pm": 0.01, "Sn": 0.4}, "threshold_shift_V": 0.2, "largest_force_left_eV_per_angstrom": 0.517, "dopants": {"Pm": {"effective_coordination_number": 5.45, "oxygen_bond_angstrom": 2.361, "share_of_its_oxygens_on_Si": 0.48, "share_of_its_oxygens_on_Hf": 0.43}, "Sn": {"effective_coordination_number": 3.98, "oxygen_bond_angstrom": 2.004, "share_of_its_oxygens_on_Si": 0.44, "share_of_its_oxygens_on_Hf": 0.33}}, "Si_O_Si_bridges": 41, "oxygens_on_one_Si": 14, "O_O_bonds": 0}, "structure_from_the_learned_potentials": {"cell_angstrom": [10.5, 10.5, 29.0], "elements": "O Si Si Si O O O Si O O O Si Si O Si O Si Si Si O Si O O Si O O O Si Si O O O O O Si O O Si O O Si O O O O Si O O Si O O O O Si O Si O O O Si Si O O Si O O O O O O O O O O O O O O O Hf O O O Hf O O O Hf O O Hf O Hf O O O O Hf O O O Hf O O Hf O O Hf Hf Hf O O O Hf O Hf O O O O O Hf Hf Hf Hf O O O Hf Hf O O Hf O O O Hf Hf Hf O Hf O O O O O Pm O O O O Sn Pm Pm O O Pm O Sn O Pm Pm O O O", "tags": "001111000001101110010001101001100011101001111100110101001111100011011110122121111112121212212111211222211221211221212212121221111222122211212221111111111111111111111", "positions_angstrom": [[3.377, 3.662, 5.733], [4.443, 4.417, 6.717], [6.956, 6.345, 8.879], [4.48, 4.875, 14.28], [7.804, 9.399, 11.56], [1.225, 5.462, 11.525], [4.053, 10.207, 8.182], [3.452, 9.07, 7.179], [10.32, 10.194, 5.546], [0.429, 7.787, 6.83], [9.6, 4.135, 7.044], [2.06, 8.273, 13.584], [4.611, 0.102, 9.643], [0.727, 4.237, 5.089], [5.01, 1.991, 14.729], [3.452, 0.869, 10.449], [0.871, 7.048, 11.205], [1.226, 7.245, 8.178], [0.24, 4.218, 8.163], [3.398, 4.839, 13.019], [5.361, 7.169, 6.661], [0.87, 9.965, 8.001], [9.397, 2.346, 5.056], [8.414, 6.694, 11.464], [0.968, 1.393, 9.652], [4.699, 8.564, 6.274], [8.659, 5.096, 11.414], [9.644, 3.925, 5.457], [10.428, 0.563, 8.676], [2.014, 7.802, 12.023], [9.275, 0.122, 9.697], [4.219, 6.012, 6.594], [7.773, 5.666, 7.689], [6.551, 6.678, 5.669], [2.038, 1.56, 10.863], [5.171, 3.165, 10.665], [10.135, 3.845, 9.595], [0.819, 9.331, 6.501], [5.572, 6.051, 14.155], [2.749, 7.837, 8.016], [1.814, 3.294, 5.936], [7.901, 7.126, 9.954], [2.302, 3.128, 11.22], [1.413, 0.883, 12.165], [5.382, 3.52, 14.308], [2.662, 4.646, 11.595], [6.019, 4.172, 6.324], [0.948, 5.666, 8.274], [6.444, 2.142, 10.683], [5.975, 1.083, 9.467], [9.992, 1.498, 7.423], [9.878, 7.308, 11.826], [1.41, 1.772, 5.525], [4.742, 4.386, 9.699], [2.364, 9.515, 6.05], [7.235, 5.285, 6.179], [0.988, 5.006, 16.618], [7.792, 2.907, 10.174], [0.786, 7.641, 9.705], [9.089, 3.638, 10.826], [7.081, 6.674, 14.158], [4.112, 3.984, 8.241], [5.928, 7.349, 8.189], [10.37, 1.303, 5.842], [6.101, 5.243, 9.649], [9.68, 2.878, 12.116], [1.483, 3.366, 7.534], [6.783, 1.346, 12.008], [5.317, 9.415, 10.482], [7.209, 1.55, 18.235], [3.601, 5.261, 10.433], [8.346, 4.826, 5.063], [0.008, 9.579, 19.159], [3.273, 5.327, 22.127], [10.272, 0.076, 22.124], [9.02, 3.751, 19.17], [6.772, 7.855, 21.937], [4.755, 9.222, 16.455], [8.338, 5.892, 14.755], [1.548, 6.946, 16.708], [3.089, 6.848, 18.065], [3.206, 0.245, 18.675], [8.106, 9.815, 17.088], [10.273, 3.853, 23.512], [8.198, 8.648, 19.641], [8.521, 2.56, 23.884], [1.711, 3.902, 20.068], [1.522, 1.19, 22.406], [1.712, 7.084, 14.664], [5.021, 7.812, 23.892], [3.273, 3.852, 23.509], [6.864, 8.149, 14.847], [5.024, 1.189, 22.406], [10.394, 7.007, 17.892], [3.631, 3.976, 18.462], [6.678, 4.734, 19.1], [3.271, 2.601, 21.923], [8.552, 0.005, 18.991], [5.094, 1.941, 20.164], [1.526, 5.0, 23.943], [3.272, 0.074, 22.121], [8.522, 6.445, 22.424], [1.522, 2.559, 23.877], [6.288, 1.09, 15.078], [2.493, 3.571, 16.484], [8.523, 10.256, 23.94], [10.273, 5.329, 22.131], [6.738, 6.799, 19.568], [10.271, 9.109, 23.519], [3.802, 8.933, 18.09], [4.857, 6.275, 20.309], [5.022, 2.558, 23.878], [10.265, 2.605, 21.925], [3.06, 5.538, 19.654], [5.023, 4.999, 23.942], [10.103, 7.684, 19.781], [10.263, 7.856, 21.938], [8.52, 7.813, 23.899], [9.952, 1.371, 18.286], [6.771, 2.603, 21.924], [0.359, 0.293, 16.078], [8.522, 1.192, 22.409], [0.051, 2.738, 19.815], [5.024, 6.441, 22.42], [6.774, 3.852, 23.512], [8.626, 6.338, 20.295], [5.647, 8.425, 18.753], [1.77, 2.27, 17.908], [6.607, 8.572, 16.83], [3.272, 9.108, 23.516], [6.774, 5.328, 22.129], [1.524, 10.255, 23.937], [1.163, 0.26, 17.954], [5.021, 10.254, 23.938], [1.52, 7.813, 23.891], [8.524, 5.001, 23.944], [6.957, 2.857, 19.701], [3.176, 2.256, 19.583], [6.772, 9.107, 23.518], [1.469, 1.253, 20.303], [1.522, 6.442, 22.42], [6.773, 0.074, 22.124], [3.27, 7.852, 21.935], [8.531, 1.458, 20.41], [1.953, 8.964, 17.123], [1.459, 2.98, 14.844], [10.352, 4.414, 14.065], [3.838, 2.085, 15.877], [4.315, 1.207, 13.482], [3.413, 9.099, 13.789], [0.776, 9.312, 13.712], [7.395, 9.583, 9.669], [5.824, 9.89, 13.079], [2.217, 0.721, 14.39], [3.618, 5.029, 15.624], [9.144, 3.565, 15.674], [9.501, 0.402, 12.161], [8.767, 10.423, 14.25], [9.892, 9.052, 15.289], [1.426, 6.635, 20.283], [8.389, 1.492, 16.021], [8.862, 5.148, 17.355], [7.228, 6.826, 17.553], [7.584, 9.358, 7.821], [7.299, 6.995, 12.56]]}, "structure_after_r2SCAN": {"cell_angstrom": [10.5, 10.5, 29.0], "elements": "O Si Si Si O O O Si O O O Si Si O Si O Si Si Si O Si O O Si O O O Si Si O O O O O Si O O Si O O Si O O O O Si O O Si O O O O Si O Si O O O Si Si O O Si O O O O O O O O O O O O O O O Hf O O O Hf O O O Hf O O Hf O Hf O O O O Hf O O O Hf O O Hf O O Hf Hf Hf O O O Hf O Hf O O O O O Hf Hf Hf Hf O O O Hf Hf O O Hf O O O Hf Hf Hf O Hf O O O O O Pm O O O O Sn Pm Pm O O Pm O Sn O Pm Pm O O O", "tags": "001111000001101110010001101001100011101001111100110101001111100011011110122121111112121212212111211222211221211221212212121221111222122211212221111111111111111111111", "positions_angstrom": [[3.377, 3.662, 5.733], [4.443, 4.417, 6.717], [6.92, 6.319, 8.86], [4.308, 4.91, 14.272], [7.801, 9.396, 11.532], [1.132, 5.435, 11.492], [4.053, 10.207, 8.182], [3.452, 9.07, 7.179], [10.32, 10.194, 5.546], [0.429, 7.787, 6.83], [9.6, 4.135, 7.044], [1.295, 8.157, 13.713], [4.573, 0.133, 9.644], [0.727, 4.237, 5.089], [4.683, 1.946, 14.531], [3.386, 0.864, 10.448], [0.75, 7.013, 11.195], [1.226, 7.245, 8.178], [0.24, 4.218, 8.163], [3.33, 5.048, 12.955], [5.361, 7.169, 6.661], [0.87, 9.965, 8.001], [9.397, 2.346, 5.056], [8.268, 6.616, 11.442], [0.932, 1.427, 9.67], [4.699, 8.564, 6.274], [8.488, 5.008, 11.46], [9.644, 3.925, 5.457], [10.428, 0.563, 8.676], [1.728, 7.83, 12.17], [9.261, 0.155, 9.707], [4.219, 6.012, 6.594], [7.773, 5.666, 7.689], [6.551, 6.678, 5.669], [1.98, 1.523, 10.904], [5.125, 3.194, 10.681], [10.103, 3.9, 9.599], [0.819, 9.331, 6.501], [5.513, 6.039, 14.369], [2.749, 7.837, 8.016], [1.814, 3.294, 5.936], [7.846, 7.097, 9.946], [2.243, 3.072, 11.379], [1.284, 0.746, 12.149], [5.085, 3.485, 14.155], [2.575, 4.638, 11.584], [6.019, 4.172, 6.324], [0.948, 5.666, 8.274], [6.395, 2.189, 10.566], [5.89, 1.138, 9.399], [9.992, 1.498, 7.423], [9.737, 7.176, 11.774], [1.41, 1.772, 5.525], [4.686, 4.4, 9.699], [2.364, 9.515, 6.05], [7.235, 5.285, 6.179], [0.559, 4.791, 16.667], [7.737, 2.928, 10.012], [0.782, 7.641, 9.716], [8.995, 3.632, 10.737], [7.023, 6.638, 14.119], [4.112, 3.984, 8.241], [5.928, 7.349, 8.189], [10.37, 1.303, 5.842], [6.039, 5.264, 9.665], [9.59, 2.829, 12.005], [1.483, 3.366, 7.534], [6.812, 1.431, 11.901], [5.321, 9.498, 10.526], [6.624, 1.146, 17.972], [3.477, 5.217, 10.381], [8.346, 4.826, 5.063], [-0.578, 9.353, 19.062], [2.57, 5.121, 21.874], [9.569, -0.13, 21.871], [8.385, 3.528, 18.689], [6.068, 7.648, 21.684], [4.62, 9.056, 16.359], [8.339, 5.88, 14.636], [1.021, 6.734, 16.617], [2.587, 6.628, 17.899], [2.682, -0.099, 18.569], [7.981, 9.647, 16.733], [9.57, 3.647, 23.26], [7.457, 8.487, 18.977], [7.818, 2.353, 23.631], [1.006, 3.675, 19.734], [0.819, 0.983, 22.154], [0.784, 6.841, 14.581], [4.318, 7.605, 23.639], [2.57, 3.645, 23.256], [7.126, 8.149, 14.85], [4.321, 0.982, 22.154], [9.734, 6.962, 17.511], [3.059, 3.751, 18.312], [5.901, 4.302, 18.886], [2.568, 2.394, 21.67], [8.075, -0.15, 18.766], [4.429, 1.632, 19.913], [0.823, 4.793, 23.69], [2.569, -0.133, 21.868], [7.819, 6.239, 22.171], [0.818, 2.353, 23.624], [5.994, 1.146, 14.964], [2.135, 3.454, 16.33], [7.82, 10.05, 23.688], [9.57, 5.123, 21.878], [6.03, 6.253, 19.301], [9.568, 8.902, 23.266], [3.359, 8.694, 17.792], [4.173, 5.922, 20.101], [4.319, 2.352, 23.626], [9.562, 2.398, 21.673], [2.39, 5.299, 19.444], [4.32, 4.792, 23.689], [9.487, 7.453, 19.537], [9.56, 7.65, 21.685], [7.817, 7.606, 23.646], [9.449, 1.19, 18.032], [6.068, 2.396, 21.671], [-0.111, 0.048, 15.862], [7.819, 0.986, 22.156], [-0.689, 2.571, 19.616], [4.322, 6.234, 22.167], [6.071, 3.645, 23.259], [7.946, 6.193, 20.009], [5.014, 7.937, 18.624], [1.475, 1.875, 17.493], [6.359, 8.334, 17.008], [2.569, 8.901, 23.263], [6.071, 5.121, 21.876], [0.82, 10.048, 23.685], [0.673, -0.001, 17.844], [4.318, 10.048, 23.686], [0.817, 7.606, 23.638], [7.821, 4.794, 23.692], [6.228, 2.481, 19.453], [2.528, 2.01, 19.333], [6.07, 8.9, 23.265], [0.779, 1.063, 19.97], [0.82, 6.236, 22.168], [6.07, -0.132, 21.871], [2.567, 7.646, 21.682], [7.91, 1.302, 20.142], [1.399, 8.715, 17.043], [1.121, 2.943, 14.649], [10.049, 4.332, 13.854], [3.49, 2.014, 15.644], [4.067, 1.017, 13.344], [2.433, 8.997, 14.422], [-0.106, 9.073, 13.559], [7.39, 9.534, 9.614], [6.046, 10.135, 13.001], [1.942, 0.703, 14.337], [3.313, 4.947, 15.538], [8.766, 3.438, 15.401], [9.414, 0.458, 12.008], [8.215, 10.691, 13.997], [9.054, 9.264, 15.04], [0.691, 6.412, 19.973], [7.966, 1.524, 15.999], [8.514, 5.0, 17.0], [6.683, 6.416, 17.284], [7.686, 9.323, 7.807], [7.115, 6.936, 12.511]]}, "notes_on_the_results": {"known_limit": "Where our DFT code holds a lanthanide's 4f shell in the core, it uses pslibrary's PAW files with an added f projector. That projector was set by agreement with VASP, so a repeat in VASP isn't wholly independent. "}, "run_times": ["melt and quench of 2 cells with the learned potential PET-MAD, 64 runs (165 atoms): 2,199 to 6,314 s each on 4 vCPUs (AMD EPYC, Intel Xeon).", "r²SCAN relaxation in our DFT code, 126 runs (165 atoms): 157 to 1,215 s each on 16 vCPUs (AMD EPYC, Intel Xeon).", "HSE06 single point in our DFT code, 4 runs (165 atoms): 413 to 1,012 s each on 16 vCPUs (AMD EPYC, Intel Xeon)."]}